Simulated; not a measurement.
{"formula": "Ag2Au4Ga", "space_group": "Cmmm", "property": "Mössbauer parameters", "of": {"nucleus": "197Au"}, "method": {"name": "r²SCAN", "program": "dft", "known_error": "Those of linear gold(I) were 11 to 38% too small, and those of square-planar gold(III) up to 1.9 mm/s off, most of all where the measured one is near zero."}, "notes": ["Spin–orbit coupling is left out, which can move the gradients at and beside Au. In our tests it moved some heavy elements' by next to nothing, and Bi's in Bi₂Se₃ by over half.", "Where the asymmetry is near 1, the signs and Vzz's axis say little."], "structure": {"cell": {"a": 7.702, "b": 8.159, "c": 4.071}, "sites": [["Ag", "4g", 0.1852, 0, 0], ["Au", "4f", 0.25, 0.25, 0.5], ["Au", "4i", 0, 0.2983, 0], ["Ga", "2c", 0.5, 0, 0.5]], "relaxed_in": "r²SCAN", "starting_structure": "a calculated one from the Alexandria database"}, "values": {"sites": {"Au1": {"isomer_shift_mm_per_s": null, "quadrupole_splitting_mm_per_s": 1.72, "Vzz_1e21_V_per_m2": 15.6, "asymmetry": 0.47, "Vzz_axis": "at 63° to its shortest bond (to Ga)"}, "Au2": {"isomer_shift_mm_per_s": null, "quadrupole_splitting_mm_per_s": 0.79, "Vzz_1e21_V_per_m2": 6.49, "asymmetry": 0.97}}}, "ground_state": {"method": "r²SCAN", "program": "dft", "energy_above_hull_meV_per_atom": 60, "magnetic_order": "none"}, "notes_on_the_results": {"notes": ["The parameters are for atoms at rest. Velocities are for the γ ray of 77.3 keV. The splitting has the sign of eQVzz, for the ground level's tabulated quadrupole moment Q of +547 mb (Stone, IAEA, INDC(NDS)-0833, 2021). A site's number counts its element's sites in the structure's order.", "At Au1 the isomer shift comes out as +1.14 mm/s.", "At Au2 the isomer shift comes out as +1.61 mm/s.", "At Au2 the asymmetry is so near 1 that the quadrupole splitting and Vzz have no sign.", "By Löwdin's projections in the DFT code, Au1's d orbitals hold 9.73 electrons, and dxy + dx²−y² − (dxz + dyz)/2 − dz² is −0.06, with z along the axis of Vzz; Au2's d orbitals hold 9.68 electrons, and dxy + dx²−y² − (dxz + dyz)/2 − dz² is −0.01, with z along the axis of Vzz. These counts move charge from anions to cations, so they compare only between sites with like neighbours, and to about 0.03 electron. A positive imbalance makes Vzz more positive, but uneven p orbitals, which aren't counted, often outweigh it.", "The isomer shift is against a source in Pt, from the density at the nucleus by a straight line that is fitted to the measured shifts of 12 sites. It misses those by nearly a fifth of their range, so the shift isn't given as a value."]}, "run_times": {"this_property": ["r²SCAN single point with electric field gradients (7 atoms, 3,146 k-points): 2.3 min on 4 vCPUs (Intel Xeon).", "r²SCAN single point with electric field gradients on a coarser k-mesh as a check (7 atoms, 1,458 k-points): 58 s on 4 vCPUs (Intel Xeon).", "r²SCAN single point (7 atoms, 700 k-points): 35 s on 4 vCPUs (AMD EPYC).", "Together these used 16 vCPU-minutes."]}}